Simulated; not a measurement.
{"material": "amorphous Si₉₃Al₇ oxide", "family": "silicate glasses and oxynitrides", "design": {"base": "Si", "second": "Al", "second_percent": 7, "third": null, "third_percent": 0, "fourth": null, "fourth_percent": 0, "nitrogen": 0}, "nominal_atomic_percent": {"Al": 2.36, "O": 66.27, "Si": 31.37}, "method": "One cell of this glass, which learned potentials quenched from the melt and DFT then relaxed. One cell's values scatter about the glass's. Springs kept the hot anions from pairing. So fast a quench leaves more disorder than a real glass has, and the composition may really crystallise or unmix. VASP then calculated the cells in r²SCAN+rVV10 at one k-point, without spin. A cell counts as relaxed if no force is over 0.15 eV/Å. A learned potential proposes how the ions follow a strain or a field, and directions in which it slides are pinned. That can leave one cell's modulus a fifth too high. The moduli are Voigt's averages, an upper bound. Neighbours are counted within 1.32 times the cation's usual distance to its three nearest anions, and their means are over the cations. The mean bond length averages each kind of bond's median. The formation energy is from the elements' crystals and molecules, whose runs had their own cutoff and k-meshes, with no correction. The electrons' responses are plain r²SCAN's. The spectrum is of independent electrons on a finer mesh, with the empty bands raised by HSE06's shift. Tauc's line is fitted where α is 30,000 to 200,000 per cm, and no gap is given where it ends well below the cells' lowest transitions. The index is at 633 nm, from ε∞ in a finite field, with that spectrum's dispersion.", "check_against_measurements": {"summary": "Against measurements on dense films and bulk glasses of oxides and oxynitrides, this method's mean error, and its root-mean-square error in a change, were: density 1% low and 5% (45 cases); Young's modulus 18% low and 21% (29 cases); index 1% high and 3% (34 cases); dielectric constant κ 3% low and 37% (76 cases); Tauc gap 13% low and 23% (31 cases, and 1 with no value). Over amorphous materials of all sorts, they were 1% high and 2% for 50 bond lengths, and 1% high and 13% for 53 coordination numbers. No formation energy or thermal conductivity was compared.", "properties": {"density": {"bar": "met", "least_change_taken_as_resolved": "12%"}, "Young's modulus": {"bar": "missed, with an error in a change of 21% (23% among films), against a bar of 11% and 64% for predicting no change", "least_change_taken_as_resolved": "26%"}, "refractive index": {"bar": "missed, with an error in a change of 4.1% among films, against a bar of 3.5% and 19% for predicting no change", "least_change_taken_as_resolved": "7%"}, "dielectric constant κ": {"bar": "missed, with an error in a change of 37% (45% among films), against a bar of 15% and 90% for predicting no change", "least_change_taken_as_resolved": "57%"}, "Tauc gap": {"bar": "missed, with an error in a change of 23%, against a bar of 9% and 39% for predicting no change", "least_change_taken_as_resolved": "26%"}, "mean bond length": {"bar": "missed, with an error in a change of 2.7% among films, against a bar of 2% and 22% for predicting no change", "least_change_taken_as_resolved": "4%"}, "mean coordination number": {"bar": "missed, with an error in a change of 13% (15% among films), against a bar of 10% and 69% for predicting no change", "least_change_taken_as_resolved": "17%"}}}, "atoms_in_the_cell": {"Al": 2, "O": 65, "Si": 31}, "density_g_per_cm3": 2.255, "youngs_modulus_gpa": 66.991, "mean_coordination": 4.0, "mean_bond_length_angstrom": 1.631, "formation_energy_ev_per_atom": -2.96, "static_dielectric_constant": 3.879, "refractive_index": 1.473, "tauc_gap_ev": 7.611, "bulk_modulus_gpa": 37.333, "shear_modulus_gpa": 27.891, "electronic_dielectric_constant": 2.147, "hse06_gap_between_levels_at_gamma_ev": 6.461, "failures": [], "structure_from_the_learned_potential": {"cubic_cell_side_angstrom": 11.336, "positions_angstrom": {"Al": [[6.217, 5.45, 2.403], [10.817, 8.719, 9.975]], "O": [[8.307, 1.547, 2.623], [9.126, 6.264, 4.773], [3.422, 7.143, 3.334], [7.636, 4.41, 5.881], [2.067, 4.879, 3.033], [2.957, 9.425, 10.746], [1.397, 1.591, 8.148], [3.531, 4.042, 7.375], [7.459, 7.518, 10.906], [7.937, 8.235, 6.062], [0.348, 3.009, 2.424], [8.413, 11.089, 4.505], [5.377, 6.012, 7.452], [9.143, 8.694, 3.793], [3.754, 10.746, 1.527], [10.65, 0.974, 3.679], [7.468, 10.09, 10.136], [7.534, 4.743, 3.24], [0.854, 5.146, 0.75], [0.467, 0.568, 1.249], [0.341, 10.539, 7.215], [2.557, 3.047, 1.235], [9.257, 8.47, 9.229], [4.737, 2.883, 11.24], [2.207, 9.496, 3.33], [5.041, 10.873, 10.448], [2.923, 0.894, 10.982], [5.889, 3.305, 7.808], [1.81, 8.345, 6.498], [7.983, 10.348, 2.04], [3.971, 0.088, 4.115], [3.398, 5.267, 5.16], [11.068, 10.401, 10.512], [1.362, 3.626, 6.027], [10.58, 8.07, 6.013], [6.113, 5.256, 0.482], [0.831, 8.467, 8.902], [1.004, 7.266, 4.305], [4.825, 7.611, 11.167], [2.365, 6.851, 10.745], [4.797, 4.86, 9.617], [2.287, 3.172, 10.015], [10.16, 4.07, 6.408], [6.554, 9.221, 4.109], [2.005, 0.712, 5.839], [6.369, 7.141, 1.982], [0.33, 3.915, 8.507], [6.747, 1.086, 9.113], [6.477, 6.564, 4.741], [2.598, 10.471, 7.949], [7.057, 3.493, 10.094], [1.971, 0.908, 3.238], [1.379, 7.584, 1.733], [11.307, 1.816, 10.307], [0.637, 5.97, 6.721], [6.865, 0.776, 0.438], [4.688, 4.843, 2.849], [3.939, 7.864, 8.738], [9.396, 0.7, 0.388], [3.504, 2.665, 4.957], [6.591, 8.129, 8.589], [8.847, 2.191, 5.211], [8.388, 2.712, 7.802], [5.279, 8.33, 6.361], [11.071, 7.402, 11.097]], "Si": [[3.458, 5.532, 3.56], [1.433, 4.072, 1.804], [0.427, 1.408, 2.608], [5.688, 4.093, 10.726], [10.906, 0.476, 11.19], [8.745, 3.33, 6.34], [0.942, 2.628, 9.286], [6.559, 0.049, 10.35], [6.198, 7.038, 0.412], [0.278, 4.417, 6.958], [2.94, 3.915, 5.886], [6.488, 8.109, 5.305], [1.981, 7.873, 3.171], [1.572, 0.258, 7.322], [7.744, 8.552, 9.659], [4.91, 4.582, 8.02], [9.05, 1.152, 4.025], [7.715, 5.468, 4.653], [7.055, 2.615, 8.706], [0.691, 7.357, 5.89], [3.648, 10.8, 11.218], [1.397, 9.325, 7.725], [7.988, 9.816, 3.577], [8.147, 0.503, 1.377], [5.274, 7.602, 7.829], [9.243, 7.832, 5.177], [2.932, 1.209, 4.679], [3.033, 10.793, 2.931], [3.478, 7.93, 10.31], [1.034, 6.753, 0.371], [3.154, 2.491, 11.188]]}}, "structure_relaxed_by_dft": {"cubic_cell_side_angstrom": 11.309, "positions_angstrom": {"Al": [[6.211, 5.452, 2.396], [10.792, 8.695, 9.94]], "O": [[8.285, 1.552, 2.615], [9.105, 6.255, 4.773], [3.414, 7.141, 3.335], [7.608, 4.401, 5.874], [2.062, 4.869, 3.04], [2.925, 9.388, 10.719], [1.419, 1.604, 8.131], [3.507, 4.031, 7.375], [7.442, 7.482, 10.855], [7.904, 8.225, 6.041], [0.341, 2.991, 2.437], [8.369, 11.066, 4.5], [5.37, 5.995, 7.431], [9.127, 8.684, 3.784], [3.746, 10.714, 1.516], [10.621, 0.939, 3.67], [7.46, 10.058, 10.122], [7.528, 4.734, 3.222], [0.84, 5.119, 0.754], [0.478, 0.556, 1.244], [0.353, 10.523, 7.215], [2.549, 3.031, 1.25], [9.242, 8.439, 9.178], [4.734, 2.868, 11.222], [2.18, 9.482, 3.314], [5.021, 10.819, 10.413], [2.911, 0.888, 10.95], [5.864, 3.291, 7.8], [1.821, 8.338, 6.473], [7.967, 10.327, 2.025], [3.983, 0.08, 4.098], [3.398, 5.266, 5.161], [11.039, 10.368, 10.482], [1.352, 3.622, 6.005], [10.554, 8.065, 6.014], [6.106, 5.246, 0.489], [0.848, 8.436, 8.884], [0.984, 7.251, 4.288], [4.807, 7.592, 11.139], [2.352, 6.803, 10.712], [4.792, 4.859, 9.607], [2.295, 3.182, 10.003], [10.13, 4.08, 6.407], [6.524, 9.198, 4.079], [2.031, 0.697, 5.832], [6.362, 7.142, 1.974], [0.334, 3.92, 8.494], [6.715, 1.074, 9.088], [6.455, 6.546, 4.718], [2.614, 10.449, 7.952], [7.051, 3.484, 10.074], [1.97, 0.901, 3.237], [1.384, 7.557, 1.716], [11.293, 1.814, 10.286], [0.646, 5.97, 6.713], [6.835, 0.78, 0.432], [4.682, 4.846, 2.838], [3.914, 7.839, 8.709], [9.373, 0.707, 0.38], [3.508, 2.665, 4.945], [6.565, 8.123, 8.555], [8.842, 2.196, 5.196], [8.371, 2.694, 7.786], [5.244, 8.316, 6.332], [11.031, 7.381, 11.067]], "Si": [[3.454, 5.528, 3.56], [1.422, 4.057, 1.818], [0.426, 1.389, 2.608], [5.682, 4.081, 10.71], [10.884, 0.473, 11.161], [8.725, 3.326, 6.33], [0.953, 2.636, 9.271], [6.535, 0.036, 10.322], [6.185, 7.024, 0.403], [0.278, 4.419, 6.945], [2.932, 3.91, 5.877], [6.455, 8.093, 5.28], [1.967, 7.859, 3.159], [1.59, 0.266, 7.317], [7.73, 8.528, 9.618], [4.889, 4.573, 8.008], [9.024, 1.148, 4.017], [7.699, 5.452, 4.64], [7.037, 2.602, 8.688], [0.692, 7.352, 5.877], [3.627, 10.761, 11.182], [1.412, 9.306, 7.713], [7.962, 9.796, 3.561], [8.123, 0.512, 1.366], [5.25, 7.587, 7.8], [9.222, 7.824, 5.169], [2.95, 1.202, 4.671], [3.03, 10.764, 2.922], [3.454, 7.895, 10.281], [1.019, 6.72, 0.365], [3.15, 2.483, 11.174]]}}, "run_times": ["melt and quench on the learned potential PET-MAD-S 1.6 (with VASP's single points, to correct its pressure), 6 runs (98 to 101 atoms): 4,573 to 7,019 s each on 4 vCPUs (AMD EPYC).", "r²SCAN+rVV10 relaxation in VASP, 6 runs (98 to 101 atoms): 194 to 429 s each on 16 vCPUs (AMD EPYC, Intel Xeon).", "r²SCAN response to a field in VASP, 4 runs (98 to 101 atoms): 795 to 1,609 s each on 16 vCPUs (AMD EPYC).", "r²SCAN+rVV10 force constants in VASP, 4 runs (98 to 101 atoms): 431 to 676 s each on 16 vCPUs (AMD EPYC, Intel Xeon).", "r²SCAN+rVV10 elastic constants in VASP, 6 runs (98 to 101 atoms): 704 to 1,877 s each on 16 vCPUs (AMD EPYC).", "HSE06 levels in VASP, 4 runs (98 to 101 atoms): 101 to 194 s each on 16 vCPUs (AMD EPYC, Intel Xeon).", "r²SCAN optical spectrum in VASP, 4 runs (98 to 101 atoms): 331 to 702 s each on 16 vCPUs (AMD EPYC, Intel Xeon).", "r²SCAN response to a field in VASP (again, by damped steps, as the Born charges had missed their sum rule), 3 runs (98 to 100 atoms): 1,915 to 2,421 s each on 16 vCPUs (AMD EPYC)."]}